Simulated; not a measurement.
{"formula": "Sr6ZnGa2", "space_group": "Immm", "property": "magnetic ground state among collinear orders", "method": {"name": "r²SCAN", "program": "dft", "known_error": "On metals with no moment on V to Ni or in an f shell in our tests, it told rightly whether a magnet has a net moment or is an antiferromagnet in 4 of 7, gave moments to 7 of 18 that have no magnetic order, and made weak magnets' moments several times too large. Its competing phases and elements may have used any of our builds. Put on one zero, their energies agreed within 0.13 meV per atom in nine of ten, but about one magnetic run in fifty ended in another state."}, "notes": ["The moments are spins alone, and a site's is that within a sphere whose radius is about 0.4 of its atom's shortest bond.", "A label such as Sr1 counts that element's sites, in the structure's order.", "The polarisation is averaged over about 0.1 eV.", "r²SCAN can give a metal moments that are too large, or that the real one lacks, and can choose the wrong order."], "caution": "Some of these results are doubtful; see the notes after them.", "structure": {"cell": {"a": 10.686, "b": 11.067, "c": 11.738}, "sites": [["Sr", "8l", 0, 0.1885, 0.2456], ["Sr", "8m", 0.3207, 0, 0.3345], ["Sr", "8n", 0.2691, 0.1751, 0], ["Zn", "2a", 0, 0, 0], ["Zn", "2c", 0.5, 0.5, 0], ["Ga", "4g", 0, 0.3296, 0], ["Ga", "4j", 0.5, 0, 0.1067]], "relaxed_in": "r²SCAN", "starting_structure": "a calculated one from the Alexandria database"}, "values": {"magnetic_order": "ferrimagnetic", "kind_of_order_is_decided_in_this_method": true, "net_moment_μB_per_formula_unit": 0.22, "magnetisation_T": 0.007, "site_moments_μB": {"Sr1": [0.01, -0.01], "Zn1": [0.16, 0.04, -0.15], "Zn2": [0.34, -0.34], "Ga1": {"from": -0.15, "to": 0.15}, "Ga2": [0.05, -0.05, 0.03]}, "spin_polarisation_at_fermi_level_percent": 3, "list_of_orders": [{"order": "parallel spins (0.3 μB on only half of the Zn)", "energy_meV_per_magnetic_atom": 0}, {"order": "another order (0.3 μB on only half of the Zn)", "energy_meV_per_magnetic_atom": 27}, {"order": "spins opposed in all of the Zn1–Zn2 pairs at 5.89 Å", "energy_meV_per_magnetic_atom": 118}, {"order": "no moments", "energy_meV_per_magnetic_atom": 265}]}, "ground_state": {"method": "r²SCAN", "program": "dft", "energy_above_hull_meV_per_atom": 59}, "notes_on_the_results": {"notes": ["By their coarse meshes of k-points, the list's energies can be several meV off.", "Spins are opposed in 1/4 of the Zn2–Zn2 pairs at 9.68 Å and in none at 10.69 Å.", "This is the lowest state found from five collinear starts. The list's distances and energies, per magnetic atom, are from rougher runs with fewer k-points, on the structure relaxed from parallel spins. With the two compared states relaxed and with the full k-points, this state lies 14.1 meV per magnetic atom below parallel spins. The list leaves out further states, from +127 up. The atoms that count as magnetic here are half of the Zn.", "In its magnetic order, a distortion strains the crystal by up to 0.2% and shifts atoms by up to 0.08 Å, which is averaged out in the structure that is given."]}}